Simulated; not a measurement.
{"formula": "BaSr3F8", "space_group": "Pm-3m", "property": "relaxed structure and formation energy", "method": {"name": "r²SCAN", "program": "dft", "known_error": "On oxides and halides in our tests, it missed measured formation enthalpies by 0.07 eV per atom and volumes by 1% on average. Its competing phases and elements may have used one too. Put on one zero, their energies agreed within 0.13 meV per atom in nine of ten, but about one magnetic run in fifty ended in another state."}, "notes": ["A learned potential took the relaxation's first steps, and DFT finished it. No distortion of lower symmetry was looked for, except any that an order of spins or orbitals brings, so the crystal may be unstable against one.", "The hull is built from a list of measured and predicted phases of these elements, in the same method. Most of those were relaxed by a learned potential and then loosely by DFT, which in a few left the potential's cell as it was.", "The formation energy is relative to bcc Ba, fcc Sr (ferromagnetic in r²SCAN, unlike the real metal; the moments lower that metal by about 8 meV per Sr atom) and F₂ molecules.", "Our list of phases has no other structure of this formula, so none was compared.", "The gap of a halide in r²SCAN is typically 25 to 35% too narrow, by our tests."], "structure": {"cell": {"a": 5.894}, "sites": [["Ba", "1a", 0, 0, 0], ["Sr", "3c", 0, 0.5, 0.5], ["F", "8g", 0.2574, 0.2574, 0.2574]], "relaxed_in": "r²SCAN", "before_relaxation": {"source": "a calculated one from the Alexandria database", "space_group": "Pm-3m", "cell": {"a": 5.965}, "sites": [["Ba", "1a", 0, 0, 0], ["Sr", "3c", 0, 0.5, 0.5], ["F", "8g", 0.257, 0.257, 0.257]]}}, "values": {"formation_energy_eV_per_atom": -4.212, "energy_above_hull_meV_per_atom": 14, "cohesive_energy_eV_per_atom": 5.42, "band_gap_eV": 7.24, "gap_is_direct": false, "least_direct_gap_eV": 7.48, "density_g_per_cm3": 4.48, "volume_Å3_per_atom": 17.07, "magnetic_order": "none", "dimensions_of_bonding": 3, "is_polar": false, "nearest_neighbours_Å": {"Sr–F": 2.53, "Ba–F": 2.63}, "neighbours": {"Ba": "8 F at 2.63 Å [BaF₈ cube]", "Sr": "8 F at 2.53 Å [SrF₈ cube]", "F": "3 Sr at 2.53 Å and 1 Ba at 2.63 Å"}, "lowest_mixture_of_other_formulas": [{"formula": "SrF2", "space_group": "Fm-3m", "share_of_atoms": 0.75, "formation_energy_eV_per_atom": -4.24, "structure_is_from": "the Materials Project"}, {"formula": "BaF2", "space_group": "Fm-3m", "share_of_atoms": 0.25, "formation_energy_eV_per_atom": -4.183, "structure_is_from": "the Materials Project"}], "energy_above_that_mixture_meV_per_atom": 14}, "notes_on_the_results": {"notes": ["Through its 8 F, Ba shares edges with 12 Sr. Through its 8 F, Sr shares edges with 4 Ba and 8 Sr.", "The relaxed crystal is itself among the listed phases, one from Alexandria.", "No moments survive from a start with parallel spins.", "The band gap is indirect, from M to Γ. The least direct gap lies at Γ."]}, "run_times": {"relaxation_and_ground_state": ["The learned potential PET-MAD, first guess at the structure, which DFT may not use (12 atoms): 9 s on 4 vCPUs (AMD EPYC).", "r²SCAN single point, 2 runs (12 atoms): 8 s (54 k-points, spin-polarised) and 20 s (256 k-points) on 4 vCPUs (AMD EPYC).", "r²SCAN relaxation (12 atoms, 54 k-points, 3 steps): 8 s on 4 vCPUs (AMD EPYC).", "r²SCAN single point with band energies, 2 runs (12 atoms, 54 k-points): 8 s (bands at 6 k-points) and 20 s (bands at 19 k-points) on 4 vCPUs (AMD EPYC).", "Together these used 4.9 vCPU-minutes."]}}